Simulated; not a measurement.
{"formula": "EuY2F8", "space_group": "Cm", "property": "effective masses", "method": {"name": "r²SCAN without spin–orbit coupling or phonons, as the bare bands' conductivity masses, averaged over each edge's carriers at 300 K", "program": "The DFT code and BoltzTraP2 26.3.1", "known_error": "We have no test on magnets or on bands as narrow as its holes', whose masses depend strongly on the functional, and whose real carriers often hop as small polarons."}, "notes": ["A carrier's mass is the harmonic mean over directions.", "The distance to the next band is the least at one k-point, among the states within 0.1 eV of the edge.", "A density-of-states mass is that of one band with both spins which would hold as many carriers.", "Spin–orbit coupling on its heavy atoms can change the masses markedly.", "The moments are held in their order, which a real crystal may have lost at 300 K. Another order, even of nearly the same energy, can halve or double a heavy mass.", "Values are capped at 50 mₑ. A heavier mass is only rough, and the interpolation's noise can make it far too light.", "r²SCAN puts europium's filled 4f states too high, so the holes here may be theirs where a real crystal's aren't.", "Coordinates of k are in the reciprocal axes of the conventional cell.", "The remaining notes are on the crystal's structure and ground state.", "r²SCAN can make the volume of a compound of divalent Eu 5% too small.", "r²SCAN puts europium's filled 4f states too high, so the real gap may be much wider than r²SCAN's.", "r²SCAN can choose the wrong magnetic order, or give one to a crystal that really has none."], "caution": "Some of these results are doubtful; see the notes after them.", "values": {"electron_mass_mₑ": 0.95, "electron_masses_by_direction_mₑ": {"at 11° from the normal to the ab plane": 0.85, "at 11° from a": 0.94, "along b": 1.1}, "electron_density_of_states_mass_mₑ": 0.58, "effective_density_of_conduction_states_at_300_K_per_cm3": 1.1e+19, "conduction_bottom_at": "Γ", "distance_to_the_next_conduction_band_of_its_spin_eV": 0.64, "distance_to_the_conduction_bottom_of_the_other_spin_eV": 0.1, "hole_mass_mₑ": "over 50", "hole_masses_by_direction_mₑ": {"along c": "over 50", "normal to the bc plane": "over 50", "along b": "over 50"}, "hole_density_of_states_mass_mₑ": "over 50", "valence_top_at": "zone-boundary point k = (0.5, 0.5, −0.5)", "distance_to_the_next_valence_band_of_its_spin_eV": 0.0, "distance_to_the_valence_top_of_the_other_spin_eV": "over 3"}, "structure": {"cell": {"a": 6.903, "b": 10.259, "c": 4.215, "beta": 101.96}, "sites": [["Eu", "2a", 0, 0, 0], ["Y", "4b", 0.0031, 0.322, 0.4538], ["F", "2a", 0.3842, 0, 0.1611], ["F", "2a", 0.6243, 0, 0.7458], ["F", "4b", 0.0002, 0.2479, 0.9513], ["F", "4b", 0.1906, 0.1358, 0.5185], ["F", "4b", 0.3123, 0.364, 0.3749]], "relaxed_in": "r²SCAN", "starting_structure": "a calculated one from the Alexandria database"}, "ground_state": {"method": "r²SCAN", "program": "dft", "energy_above_hull_meV_per_atom": 13, "magnetic_order": "ferromagnetic", "kind_of_order_is_decided_in_this_method": false}, "notes_on_the_results": {"notes": ["Holes, whose edge lies at the zone-boundary point k = (0.5, 0.5, −0.5): 260 mₑ along c, 4000 normal to the bc plane and 10000 along b, with a harmonic mean of 710. Their density-of-states mass, that of one band with both spins which would hold as many carriers as all their valleys do, is 70 mₑ. Two bands of one spin meet at the edge, to within 5 meV. The other spin's edge lies about 6.31 eV lower.", "HSE06 puts the valence top at zone-boundary point k = (0, 0, 0.5), so the holes' masses may differ from these.", "The gap of these bands, 1.53 eV, is well under HSE06's, 3.93, so their edges may be other states than the real ones, or have other shapes.", "The remaining notes are on the crystal's structure and ground state.", "The magnetic order is undecided, since the lowest states are too close to rank with confidence.", "The gap depends on the order: in r²SCAN and on the same k-points, another state, with opposed spins and no net moment, has a gap that is 0.05 eV wider."]}, "run_times": {"this_property": ["r²SCAN single point with band energies, 5 runs (11 atoms, 288 k-points, spin-polarised): from 28 s (bands at 123 k-points) to 46 s (bands at 109 k-points) on 16 vCPUs, summing to 3.0 min.", "BoltzTraP2, band interpolation and Boltzmann transport (11 atoms, 9 bands, 326 irreducible k-points): 9 s on 4 vCPUs (Intel Xeon).", "Together these used 49 vCPU-minutes."]}}